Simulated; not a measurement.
{"formula": "TiTa3Fe4", "space_group": "P4/mmm", "property": "electric field gradients and quadrupole couplings", "method": {"name": "r²SCAN", "program": "dft", "known_error": "In our tests on 74 crystals, none a known magnet or with a U, 83 quadrupole couplings lay typically 10% from the measured ones, but small ones can be far off, and in four salts with nearly degenerate d orbitals Fe's Mössbauer splittings were mostly 1.6 to 3 times too large."}, "notes": ["The gradients are for atoms at rest. Vzz is the tensor's principal value of largest size. A coupling is the size of eQVzz/h, for the isotope's tabulated quadrupole moment Q (Stone, IAEA, INDC(NDS)-0833, 2021). A site's number counts its element's sites in the structure's order.", "Spin–orbit coupling is left out, which can move the gradients at and beside Ta. In our tests it moved some heavy elements' by next to nothing, and Bi's in Bi₂Se₃ by over half.", "The gradients are those of the magnetic state, whose order, uneven filling of the orbitals or slight distortion can give a site a gradient or an asymmetry that the structure's symmetry forbids. Where it makes a site's atoms differ, the largest is given. An NQR line leaves out the hyperfine field of that order, which would split it.", "The remaining notes are on the crystal's structure and ground state.", "r²SCAN puts the magnetic metals Cr, Fe and Co too low in energy beside many of their compounds, so one that has been made can seem unstable, most of all where that element is among its competing phases.", "r²SCAN can give a metal moments that are too large, or that the real one lacks, and can choose the wrong order."], "caution": "Some of these results are doubtful; see the notes after them.", "values": {"sites": {"Ti": {"Vzz_1e21_V_per_m2": -0.43, "asymmetry": 0.0, "Vzz_axis": "along c", "isotope": "49Ti", "quadrupole_coupling_size_MHz": 2.56, "highest_NQR_line_MHz": 0.549}, "Ta1": {"Vzz_1e21_V_per_m2": null}, "Ta2": {"Vzz_1e21_V_per_m2": 1.44, "asymmetry": 0.0, "isotope": "181Ta", "quadrupole_coupling_size_MHz": 111, "highest_NQR_line_MHz": 23.7}, "Fe1": {"Vzz_1e21_V_per_m2": -0.03}, "Fe2": {"Vzz_1e21_V_per_m2": 0.08, "asymmetry": 0.0}}}, "structure": {"cell": {"a": 3.042, "c": 12.168}, "sites": [["Ti", "1a", 0, 0, 0], ["Ta", "1b", 0, 0, 0.5], ["Ta", "2g", 0, 0, 0.2464], ["Fe", "2h", 0.5, 0.5, 0.1229], ["Fe", "2h", 0.5, 0.5, 0.3733]], "relaxed_in": "r²SCAN", "starting_structure": "a calculated one from the Alexandria database"}, "ground_state": {"method": "r²SCAN", "program": "dft", "energy_above_hull_meV_per_atom": 42, "magnetic_order": "ferrimagnetic"}, "notes_on_the_results": {"notes": ["In 10²¹ V/m², Vzz comes out as −0.07 (asymmetry 0.00) at Ta1. That isn't given as a value, since it changes much with the k-points.", "At Ta2, Fe1 and Fe2, a coarser mesh of k-points may change the gradient by up to a quarter, or by 0.04 × 10²¹ V/m² where it is small.", "At Fe1 the asymmetry comes out as 0.00. Only Vzz is given as a value, and it shows only that the gradient is near zero, since in a metal so small a one may be mostly the k-mesh's noise."]}, "run_times": {"this_property": ["r²SCAN single point with electric field gradients, 2 runs (8 atoms, spin-polarised): 63 s (1,734 k-points) and 73 s (3,528 k-points) on 16 vCPUs (AMD EPYC)."]}}